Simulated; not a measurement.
{"formula": "CuS", "space_group": "P6_3mc", "property": "Bader charges", "method": {"name": "r²SCAN, with Bader's analysis of the density", "program": "our DFT code", "known_error": "In our tests on over 100 crystals, our DFT code's and VASP's mean charges of an element differed by 0.01 e in the median, and by about 0.3 e at most, in perchlorates, where our DFT code's match a calculation with all the electrons."}, "notes": ["A Bader charge is not an oxidation state: in a salt it's usually smaller, and in an alloy it also counts how the atoms share the space.", "Our own script averages the atoms' charges, and gives any maximum of the density on a bond between two like atoms of a non-metal or metalloid to those atoms.", "Electrons between the atoms, as in an electride, count as an atom's unless the density has a maximum there."], "caution": "The crystal's structure or ground state is in some doubt; see the notes after the results.", "structure": {"cell": {"a": 3.586, "c": 6.185}, "sites": [["Cu", "2b", "1/3", "2/3", 0], ["S", "2b", "1/3", "2/3", 0.3607]], "relaxed_in": "r²SCAN", "starting_structure": "a calculated one from the Alexandria database"}, "values": {"mean_charges_e": {"Cu": 0.66, "S": -0.66}, "mean_basin_volumes_Å3": {"Cu": 12.6, "S": 21.9}}, "ground_state": {"method": "r²SCAN", "program": "our DFT code", "energy_above_hull_meV_per_atom": 32, "magnetic_order": "none"}, "notes_on_the_results": {"notes": ["The remaining notes are on the crystal's structure and ground state.", "The crystal lies 32 meV per atom above another structure of this formula, one from our own calculations in space group R-3m.", "Another structure of this formula, a measured one (COD 9009723) in space group P6_3/mmc, lies 24 meV per atom below the crystal."]}, "run_times": {"this_property": ["Our DFT code, r²SCAN single point with Bader charges (4 atoms, 3,971 k-points): 30 s on 4 vCPUs (Intel Xeon)."]}}